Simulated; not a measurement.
{"formula": "CsBr3", "space_group": "Pnma", "property": "phonon spectrum", "method": {"name": "harmonic phonons by finite displacements in r²SCAN+rVV10", "program": "The DFT code for the forces and phonopy 4.13 for the interpolation, with our own scripts for the force constants and sums", "known_error": "In our tests of r²SCAN on insulators without moments, the highest optical frequency at Γ, without any longitudinal shift, was typically 1.3% from the measured one (91 crystals) and the entropy at 298 K 1.2% (62), with nine in ten within about 6 and 4%, but one soft polar mode was 30% too low."}, "notes": ["The force constants are from frozen waves at 8 distinct wavevectors, on a superlattice that is at least 12 Å across.", "The LO–TO splitting is from Born charges and ε∞ found by perturbation theory with r²SCAN.", "The optical frequencies at Γ are without the shift of the longitudinal modes.", "The sums over the modes are given whether or not the crystal survives to each temperature, and leave out anharmonicity and thermal expansion.", "An instability between the calculated wavevectors could be missed, as could a weak one to a uniform strain.", "The Debye temperature is that of a Debye spectrum with the same mean frequency, and can lie far from the usual one, which rests on the sound waves.", "Wavevectors q are in the reciprocal axes of the conventional cell.", "The remaining notes are on the crystal's structure and ground state.", "The gap of a halide in r²SCAN+rVV10 is typically 25 to 35% too narrow, by our tests."], "caution": "Some of these results are doubtful; see the notes after them.", "structure": {"cell": {"a": 9.818, "b": 6.451, "c": 9.57}, "sites": [["Cs", "4c", 0.1837, 0.25, 0.0406], ["Br", "4c", 0.1206, 0.25, 0.5604], ["Br", "4c", 0.3237, 0.25, 0.3778], ["Br", "4c", 0.4361, 0.25, 0.7593]], "relaxed_in": "r²SCAN+rVV10", "starting_structure": "a calculated one from the Materials Project"}, "values": {"has_imaginary_modes": false, "highest_frequency_cm-1": 230, "optical_frequencies_at_gamma_cm-1": [19, 27, 27, 31, 32, 37, 37, 39, 41, 42, 42, 45, 45, 48, 52, 58, 60, 64, 65, 65, 68, 77, 78, 81, 81, 84, 86, 87, 87, 103, 105, 107, 108, 109, 109, 112, 113, 143, 149, 151, 151, 194, 203, 207, 210], "highest_longitudinal_frequency_at_gamma_cm-1": 230, "frequencies_at_zone_boundary_cm-1": {"q = (0, 0, 1/2)": [13, 13, 20, 20, 24, 24, 27, 27, 38, 38, 42, 42, 44, 44, 45, 45, 47, 47, 53, 53, 64, 64, 67, 67, 82, 82, 85, 85, 87, 87, 87, 87, 105, 105, 106, 106, 109, 109, 111, 111, 148, 148, 155, 155, 199, 199, 217, 217], "q = (1/2, 0, 1/2)": [13, 13, 20, 20, 21, 21, 27, 27, 33, 33, 38, 38, 44, 44, 44, 44, 52, 52, 60, 60, 63, 63, 67, 67, 85, 85, 86, 86, 86, 86, 86, 86, 106, 106, 106, 106, 107, 107, 109, 109, 149, 149, 154, 154, 199, 199, 216, 216], "q = (1/2, 0, 0)": [17, 17, 21, 21, 24, 24, 30, 30, 39, 39, 41, 41, 42, 42, 45, 45, 46, 46, 51, 51, 68, 68, 70, 70, 82, 82, 85, 85, 86, 86, 86, 86, 106, 106, 107, 107, 109, 109, 109, 109, 146, 146, 155, 155, 196, 196, 221, 221], "q = (0, 1/2, 0)": [19, 19, 25, 25, 31, 31, 37, 37, 39, 39, 42, 42, 44, 44, 56, 56, 57, 57, 60, 60, 62, 62, 65, 65, 75, 75, 76, 76, 81, 81, 83, 83, 106, 106, 107, 107, 109, 109, 113, 113, 147, 147, 151, 151, 201, 201, 203, 203], "q = (1/2, 1/2, 1/2)": [20, 20, 20, 20, 30, 30, 30, 30, 41, 41, 41, 41, 50, 50, 50, 50, 59, 59, 59, 59, 65, 65, 65, 65, 73, 73, 73, 73, 88, 88, 88, 88, 106, 106, 106, 106, 109, 109, 109, 109, 151, 151, 151, 151, 204, 204, 204, 204], "q = (0, 1/2, 1/2)": [21, 21, 24, 24, 37, 37, 37, 37, 38, 38, 39, 39, 42, 42, 51, 51, 55, 55, 61, 61, 61, 61, 71, 71, 72, 72, 76, 76, 82, 82, 88, 88, 104, 104, 109, 109, 109, 109, 111, 111, 148, 148, 152, 152, 201, 201, 205, 205], "q = (1/2, 1/2, 0)": [23, 23, 23, 23, 33, 33, 33, 33, 41, 41, 41, 41, 47, 47, 47, 47, 59, 59, 59, 59, 62, 62, 62, 62, 75, 75, 75, 75, 85, 85, 85, 85, 106, 106, 106, 106, 110, 110, 110, 110, 151, 151, 151, 151, 204, 204, 204, 204]}, "dispersion_cm-1": {"(ζ, 0, 0)": {"ζ = 0": [0, 0, 0, 19, 27, 27, 31, 32, 37, 37, 39, 41, 42, 42, 45, 45, 48, 56, 58, 60, 64, 65, 68, 74, 77, 78, 81, 81, 84, 86, 87, 87, 105, 105, 107, 108, 109, 109, 112, 113, 143, 149, 151, 157, 194, 203, 207, 230], "ζ = 1/4*": [9, 10, 17, 21, 24, 26, 27, 34, 37, 39, 40, 41, 41, 42, 43, 45, 48, 52, 52, 55, 66, 67, 69, 71, 79, 81, 81, 85, 85, 86, 86, 87, 105, 105, 107, 108, 109, 109, 110, 112, 144, 148, 153, 157, 194, 199, 213, 227], "ζ = 1/2": [17, 17, 21, 21, 24, 24, 30, 30, 39, 39, 41, 41, 42, 42, 45, 45, 46, 46, 51, 51, 68, 68, 70, 70, 82, 82, 85, 85, 86, 86, 86, 86, 106, 106, 107, 107, 109, 109, 109, 109, 146, 146, 155, 155, 196, 196, 221, 221]}, "(0, ζ, 0)": {"ζ = 0": [0, 0, 0, 19, 27, 27, 31, 32, 37, 37, 39, 41, 42, 42, 45, 45, 52, 52, 58, 60, 64, 65, 65, 68, 77, 78, 81, 81, 86, 87, 87, 98, 103, 105, 107, 108, 109, 109, 112, 113, 143, 149, 151, 151, 194, 203, 207, 210], "ζ = 1/4*": [10, 13, 24, 27, 31, 32, 36, 36, 37, 37, 40, 40, 42, 44, 44, 45, 54, 56, 58, 59, 63, 65, 65, 66, 76, 77, 78, 81, 83, 84, 85, 92, 104, 106, 107, 108, 108, 109, 112, 113, 145, 150, 150, 151, 196, 202, 205, 207], "ζ = 1/2": [19, 19, 25, 25, 31, 31, 37, 37, 39, 39, 42, 42, 44, 44, 56, 56, 57, 57, 60, 60, 62, 62, 65, 65, 75, 75, 76, 76, 81, 81, 83, 83, 106, 106, 107, 107, 109, 109, 113, 113, 147, 147, 151, 151, 201, 201, 203, 203]}, "(0, 0, ζ)": {"ζ = 0": [0, 0, 0, 19, 27, 27, 31, 32, 37, 37, 39, 41, 42, 42, 45, 45, 48, 52, 59, 60, 64, 65, 68, 70, 77, 81, 81, 81, 84, 86, 87, 87, 103, 105, 107, 108, 109, 109, 112, 114, 143, 151, 151, 158, 194, 207, 210, 222], "ζ = 1/4*": [6, 10, 17, 19, 27, 27, 28, 28, 32, 40, 41, 42, 42, 43, 45, 46, 48, 50, 57, 59, 64, 64, 66, 68, 79, 81, 84, 85, 85, 86, 87, 87, 103, 105, 107, 107, 109, 109, 111, 112, 145, 150, 153, 157, 195, 204, 213, 220], "ζ = 1/2": [13, 13, 20, 20, 24, 24, 27, 27, 38, 38, 42, 42, 44, 44, 45, 45, 47, 47, 53, 53, 64, 64, 67, 67, 82, 82, 85, 85, 87, 87, 87, 87, 105, 105, 106, 106, 109, 109, 111, 111, 148, 148, 155, 155, 199, 199, 217, 217]}}, "density_of_states": {"bin_width_cm-1": 20, "percent_of_modes": [4, 17, 20, 13, 12, 17, 0, 8, 0, 2, 6, 0]}, "mean_frequency_cm-1": 83, "mean_frequency_by_element_cm-1": {"Cs": 55, "Br": 92}, "debye_temperature_of_the_mean_frequency_K": 159, "widest_gap_cm-1": 36, "branch_groups": [{"branches": 40, "range_cm-1": [0, 114], "kinetic_energy_percent": {"Br": 70, "Cs": 30}}, {"branches": 4, "range_cm-1": [143, 158], "kinetic_energy_percent": {"Br": 99}}, {"branches": 4, "range_cm-1": [194, 230], "kinetic_energy_percent": {"Br": 100}}], "zero_point_energy_meV_per_atom": 15.4, "vibrational_free_energy_meV_per_atom": {"50 K": 12, "100 K": 1, "200 K": -36, "298 K": -86, "600 K": -283, "1000 K": -603}, "vibrational_entropy_J_per_K_mol_atoms": {"50 K": 14.3, "100 K": 27.6, "200 K": 43.5, "298 K": 53.2, "600 K": 70.5, "1000 K": 83.2}, "isochoric_heat_capacity_J_per_K_mol_atoms": {"50 K": 16.2, "100 K": 21.6, "200 K": 24.0, "298 K": 24.5, "600 K": 24.8, "1000 K": 24.9}, "isochoric_specific_heat_at_298_K_J_per_g_K": 0.263, "mean_on_site_force_constant_N_per_m": {"Cs": 29, "Br": 54}, "rms_displacement_along_one_axis_at_298_K_Å": null, "rms_displacement_along_one_axis_at_0_K_Å": null, "rms_displacement_by_axis_at_298_K_Å": null}, "ground_state": {"method": "r²SCAN+rVV10", "program": "dft", "energy_above_hull_meV_per_atom": 0, "magnetic_order": "none"}, "notes_on_the_results": {"notes": ["No mode is imaginary at the wavevectors that were calculated. Between them the interpolation dips to 4i cm⁻¹ in a few modes, which is probably its own error. Calculated directly at q = (1/5, 0, 1/5), where it gave 4i, the lowest mode is 6 cm⁻¹.", "The zone's boundary is listed only where a wave doubles the cell. The softest mode there has 59% of its kinetic energy on Br and 41% on Cs, and moves the atoms mostly along b.", "The displacements are unsettled and may be far off, and the sums at 50 to 200 K are less sure than the rest, since they rest on the longest waves, which the interpolation makes too soft.", "The dispersion's lines are in the reciprocal axes of the conventional cell, and run from Γ up to the wave that doubles the primitive cell. A point with * is interpolated, which is least sure for the lowest branches, and can make a real mode imaginary. At ζ = 0 the longitudinal modes have their shift for that direction. Here the interpolation may well make the lowest modes too soft."]}, "run_times": {"this_property": ["r²SCAN+rVV10 single point, 83 runs: from 9 s (16 atoms, 64 k-points) to 83 s (80 atoms, 15 k-points) on 16 vCPUs (AMD EPYC), summing to 42 min.", "r²SCAN DFPT permittivity and Born charges with their ground state (16 atoms, 24 k-points, further k-points of its own for the field's response): 17 s on 16 vCPUs (AMD EPYC).", "phonopy, phonon spectrum and thermal properties from given force constants (16 atoms): 3 s on 4 vCPUs (AMD EPYC).", "phonopy, phonon density of states from given force constants (16 atoms): 2 s on 4 vCPUs (AMD EPYC).", "phonopy, phonon dispersion from given force constants (16 atoms): 2 s on 4 vCPUs (AMD EPYC).", "Together these used 11 vCPU-hours."]}}